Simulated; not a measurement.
{"property": "binding energies and charge levels of a defect pair", "host": "rhombohedral LaAlO₃", "formula": "LaAlO3", "space_group": "R-3c", "defect": "Mg on a site of Al next to Si on a site of Al", "symbol": "Mg_Al–Si_Al", "method": "The defects' values and the gaps are calculated by DFT, and not measured. The main ones are the hybrid HSE06's, with PBE0's and r²SCAN's beside them where those were obtained. The program is the DFT code, a plane-wave PAW code, at 420 eV, with one mean-value k-point in each supercell. In every functional the cell is held at r²SCAN's lattice, and the host's sites and the distances between them are r²SCAN's. At each charge r²SCAN relaxed many starts in the small cell (sites, bonds made or broken, spins and random moves), and the best of those in the main cell. HSE06 then relaxed the best few at the charges that might be stable, with further starts where a carrier might settle on one atom. PBE0, whose gap is wider, relaxed HSE06's lowest states again. Charged cells have Kumagai and Oba's correction (Phys. Rev. B 89, 195205), by our own code, with the static permittivity. Band edges are the perfect crystal's in the same functional, a hybrid's from a coarse mesh plus r²SCAN's change to a fine one, and they aren't shifted to the measured gap. A hybrid's band edges have the atoms where its own relaxed perfect supercell has them. As a check of the size, r²SCAN's lowest structures were relaxed again in the large cell. There is no spin–orbit coupling, dispersion term or vibrational energy. Each run's spin is collinear and fixed. Open shells with no net spin were tried only on dangling bonds in a covalent crystal, or where some moments had turned over by themselves. Holes on separate anions were mostly tried only with parallel spins, so their net spin is undecided.", "known_error": "Against 60 measured levels of pairs, most of them in Si and none a deep one in an oxide, this method's HSE06 missed by 0.09 eV on average and by at most 0.42, so close levels or spins may be in the wrong order, and 14 of the 60 came out metastable or at or beyond a band's edge. Against 18 measured binding energies HSE06 missed by 0.21 eV on average and by at most 0.74, nearly always binding too strongly. Other functionals' values weren't checked against measurements. Levels in wide-gap oxides and nitrides are probably less sure, since they move with the share of exact exchange. The large cell moved about 95% of r²SCAN's levels and bindings by 0.09 eV or less, though it tends to move a layered host's further. Searching 61 defects again, with three times the random moves, found a lower state in HSE06 for 5 of them, by 0.2 to 0.5 eV, and at 7 of 183 stable charges.", "definitions": "The two parts are nearest neighbours of their kinds of site, and an interstitial lies beside its partner or on an atom beside it. A binding energy is the separate parts' energy less the pair's, so it's positive where they attract. At a fixed charge the parts share it in the cheapest way that their counted states allow, which may leave a hole (h⁺) or an electron (e⁻) to the crystal. At a given Fermi level each has its own stable charge, and electrons come and go at that level. A neutral defect is the lowest of its neutral state and its charged ones with their carriers given to the crystal, at the band's edge or self-trapped. Each charge has the lowest sites, shape and spin that were found for it, so a level may join states on unlike sites. Levels are thermodynamic. Stable charges, structures and unlabelled values are HSE06's. A level at or just beyond an edge is of a localised state, and may lie inside the real gap, above all where HSE06's is too narrow. Another functional's values are for the same charges, from its own valence band, and may lie outside its own gap. They're left out where no such state was obtained in it, or its lowest isn't counted. A state isn't counted if a carrier has over 30% of its weight spread on the far half of the atoms, so shallow, hydrogen-like levels are missing, and such a donor or acceptor shows as charged across the gap. Nor is one in which the host breaks down at an extreme charge, by joining its anions with more holes than the parts bring or by further atoms leaving their sites, though most that have a milder charge's shape do count, as do most pairs with v_O at +2. Such states weren't searched in full. A state's energy is its cell's less the perfect cell's, with its electrons exchanged at the valence band's top and no reservoir for its atoms. Its nearest atoms are in Å from its middle. An atom's moment is the spin in its share of the cell, which can be a neighbour's dangling bond's. A small v is a vacancy.", "notes_with_values_in_HSE06_unless_they_name_another_method": ["Some of these results are doubtful; see the notes after them."], "band_gap_eV": {"HSE06": 5.46, "PBE0": 6.2, "r2SCAN": 4.4}, "binding_energies": {"at_fixed_charge": [{"reaction": "Mg_Al(+1) + Si_Al(+1) → Mg_Al–Si_Al(+2)", "binding_eV": {"HSE06": 0.1, "PBE0": 0.1}}, {"reaction": "Mg_Al(0) + Si_Al(+1) → Mg_Al–Si_Al(+1)", "binding_eV": {"HSE06": 0.19, "PBE0": 0.19}}, {"reaction": "Mg_Al(-1) + Si_Al(+1) → Mg_Al–Si_Al(0)", "binding_eV": {"HSE06": 0.29, "PBE0": 0.29, "r2SCAN": 0.29, "r2SCAN_in_the_large_cell": 0.28}}], "by_fermi_level_in_HSE06": [{"fermi_level": "the valence band's top", "reaction": "Mg_Al(+2) + Si_Al(+1) + e⁻ → Mg_Al–Si_Al(+2)", "binding_eV": {"HSE06": -0.03}}, {"fermi_level": "mid-gap", "reaction": "Mg_Al(-1) + Si_Al(+1) → Mg_Al–Si_Al(0)", "binding_eV": {"HSE06": 0.29}}, {"fermi_level": "the conduction band's bottom", "reaction": "Mg_Al(-1) + Si_Al(+1) → Mg_Al–Si_Al(0)", "binding_eV": {"HSE06": 0.29}}], "between_neutral_defects_in_HSE06": {"binding_eV": {"HSE06": 5.45}, "with_their_carriers_in_the_crystal": ["Si_Al(+1)"]}, "further_apart_in_r2SCAN": {"charge": 0, "about": "Some pairings beyond nearest neighbours, on the nearest pair's kinds of site, each relaxed once at its spin, with no search. A negative energy means that it's bound more strongly.", "pairings": [{"sites_apart_Å": 5.36, "energy_above_the_nearest_pair_eV": {"r2SCAN": 0.15}}, {"sites_apart_Å": 5.37, "energy_above_the_nearest_pair_eV": {"r2SCAN": 0.15}}]}}, "stable_charges_in_HSE06": [2, 1, 0], "charge_transition_levels": [{"transition": "(+2/+1)", "above_valence_band_eV": {"HSE06": 0.11, "PBE0": 0.49}, "below_conduction_band_in_HSE06_eV": 5.35}, {"transition": "(+1/0)", "above_valence_band_eV": {"HSE06": 0.2, "PBE0": 0.57}, "below_conduction_band_in_HSE06_eV": 5.26}], "parts_alone": {"Mg_Al": {"stable_charges_in_HSE06": [2, 1, 0, -1], "charge_transition_levels": [{"transition": "(+2/+1)", "above_valence_band_eV": {"HSE06": 0.13, "PBE0": 0.5}, "below_conduction_band_in_HSE06_eV": 5.34}, {"transition": "(+1/0)", "above_valence_band_eV": {"HSE06": 0.21, "PBE0": 0.58}, "below_conduction_band_in_HSE06_eV": 5.25}, {"transition": "(0/-1)", "above_valence_band_eV": {"HSE06": 0.3, "PBE0": 0.67}, "below_conduction_band_in_HSE06_eV": 5.17}]}, "Si_Al": {"stable_charges_in_HSE06": [1], "charge_transition_levels": []}}, "states": [{"method": "HSE06", "charge": 2, "stable_for_fermi_levels_eV": [0.0, 0.11], "net_spin_μB": 2, "structure": "One Mg lies on a 6-fold site of Al, with 6 O at 1.97 to 2.08 Å. One Si lies on a 6-fold site of Al, with 6 O at 1.75 to 1.83 Å. Those two atoms are 3.77 Å apart. Its largest moments, in μB, are 0.46 on O, 0.42 on O and 0.42 on O.", "energy_eV": {"HSE06": -1482.58}, "of_which_Kumagai_Oba_correction_eV": 0.25, "nearest_atoms": ["Mg 1.34 0.76 -1.08", "Si -1.34 -0.76 1.08", "O -0.20 0.14 0.11", "O -2.53 -1.66 2.09", "O -1.52 0.69 2.17", "O -2.71 -0.16 0.05", "O 0.01 -1.38 2.14", "O -1.17 -2.22 0.01", "O 1.15 -0.85 -2.21", "O 0.08 1.82 -2.17", "O 2.91 1.37 -2.17", "O 2.60 -0.28 0.18", "O 1.69 2.39 0.17", "La -1.31 -0.76 -2.23", "La 1.37 0.79 -4.36", "La -4.03 0.79 2.16", "La -1.33 -0.75 4.37", "La 1.32 -2.38 -0.09", "La -4.02 -2.32 -0.04", "La -1.34 -3.88 2.16", "La -1.36 2.35 -0.03", "La 1.35 0.80 2.22", "La 4.07 -0.80 -2.25", "La 1.37 3.92 -2.24", "La 4.15 2.38 -0.07", "O 2.72 -1.64 2.05"]}, {"method": "HSE06", "charge": 1, "stable_for_fermi_levels_eV": [0.11, 0.2], "net_spin_μB": 1, "structure": "One Mg lies on a 6-fold site of Al, with 6 O at 1.98 to 2.08 Å. One Si lies on a 6-fold site of Al, with 6 O at 1.74 to 1.83 Å. Those two atoms are 3.77 Å apart. Its largest moments, in μB, are 0.46 on O and 0.41 on O.", "energy_eV": {"HSE06": -1482.466}, "of_which_Kumagai_Oba_correction_eV": 0.073, "nearest_atoms": ["Mg 1.33 0.77 -1.09", "Si -1.33 -0.77 1.09", "O -0.19 0.10 0.09", "O -2.52 -1.66 2.11", "O -1.51 0.70 2.15", "O -2.70 -0.19 0.04", "O 0.02 -1.37 2.15", "O -1.15 -2.26 0.03", "O 0.06 1.77 -2.22", "O 1.16 -0.86 -2.21", "O 1.59 2.37 0.06", "O 2.91 1.35 -2.18", "O 2.61 -0.30 0.17", "La -1.31 2.35 -0.03", "La -1.31 -0.77 -2.22", "La 1.37 0.77 -4.35", "La 1.37 0.82 2.19", "La 1.36 3.86 -2.19", "La -4.01 0.78 2.17", "La -1.32 -0.76 4.38", "La -4.01 -2.33 -0.02", "La -1.33 -3.89 2.17", "La 1.33 -2.39 -0.08", "La 4.05 2.37 -0.02", "La 4.07 -0.80 -2.24", "O 2.73 -1.64 2.06"]}, {"method": "HSE06", "charge": 0, "stable_for_fermi_levels_eV": [0.2, 5.46], "net_spin_μB": 0, "structure": "One Mg lies on a 6-fold site of Al, with 6 O at 1.99 to 2.07 Å. One Si lies on a 6-fold site of Al, with 6 O at 1.74 to 1.82 Å. Those two atoms are 3.80 Å apart.", "energy_eV": {"HSE06": -1482.264}, "of_which_Kumagai_Oba_correction_eV": 0, "nearest_atoms": ["Mg 1.34 0.77 -1.09", "Si -1.34 -0.77 1.09", "O -0.21 0.09 0.09", "O -2.52 -1.66 2.13", "O -2.73 -0.20 0.05", "O -1.53 0.70 2.15", "O -1.16 -2.26 0.06", "O 0.03 -1.35 2.15", "O 1.12 -0.83 -2.25", "O 2.65 -0.23 0.03", "O 1.56 2.38 0.07", "O 0.03 1.78 -2.21", "O 2.86 1.41 -2.24", "La 1.36 0.78 -4.34", "La 1.37 0.79 2.16", "La 1.37 -2.31 -0.03", "La 4.01 2.32 -0.02", "La 4.02 -0.75 -2.18", "La 1.35 3.86 -2.18", "La -1.32 -0.76 -2.21", "La -1.32 2.34 -0.03", "La -1.32 -0.77 4.38", "La -4.03 0.79 2.18", "La -1.32 -3.88 2.18", "La -4.03 -2.33 -0.02"]}], "search": {"charges_tried": [-2, -1, 0, 1, 2], "r2SCAN_relaxations_in_the_small_cell": 176, "r2SCAN_relaxations_in_the_main_cell": 6, "HSE06_relaxations": 9}, "host_crystal": {"lattice": "relaxed in r²SCAN", "primitive_cell_Å": ["-2.6840 1.5496 4.3700", "-2.6840 -1.5496 -4.3700", "0.0000 -3.0992 4.3700"], "atoms_Å": ["La -2.6840 -1.5496 -1.0925", "La -2.6840 -1.5496 5.4625", "Al 0.0000 0.0000 0.0000", "Al -2.6840 -1.5496 2.1850", "O -2.8458 0.0000 3.2775", "O -2.5221 -3.0992 1.0925", "O -3.9450 -2.4646 3.2775", "O -1.4229 -0.6346 1.0925", "O -1.2610 -2.1842 3.2775", "O -4.1069 -0.9150 1.0925"], "static_permittivity_in_r2SCAN_xx_yy_zz": [25.7, 25.7, 28.8], "supercells": {"small": {"atoms": 80, "nearest_image_Å": 10.7}, "main": {"atoms": 160, "nearest_image_Å": 13.1, "matrix": [[-1, 1, -1], [-1, 1, 3], [3, 1, -1]], "k_point": [0.23, -0.23, -0.25]}, "large": {"atoms": 330, "nearest_image_Å": 16.1}}}, "notes_on_the_results": {"notes_with_values_in_HSE06_unless_they_name_another_method": ["The search of Mg_Al–Si_Al went no further than +2, though its parts alone reach +3 in all, so near the valence band a level may be missing and the binding too weak."]}, "run_times": ["search of many r²SCAN relaxations, four at a time, in the small cell, 8 runs (80 atoms): 469 to 1,178 s each on 16 vCPUs (AMD EPYC).", "r²SCAN relaxation, in the main cell, 9 runs: 46 to 436 s each on 8 vCPUs (AMD EPYC).", "HSE06 band edges, in the primitive cell (10 atoms): 12 s on 32 vCPUs (AMD EPYC).", "r²SCAN band edges, in the primitive cell, 2 runs (10 atoms): 6 to 11 s each on 32 vCPUs (AMD EPYC).", "HSE06 relaxation, in the main cell, 10 runs: 6 to 33 s each on one H100.", "r²SCAN relaxation, in the large cell, 2 runs: 5 to 7 s each on one H100.", "PBE0 relaxation, in the main cell, 4 runs: 6 to 16 s each on one H100.", "PBE0 band edges, in the primitive cell (10 atoms): 12 s on 32 vCPUs (AMD EPYC).", "HSE06 band edges, in the primitive cell (10 atoms): 35 s on 16 vCPUs (Intel Xeon).", "PBE0 band edges, in the primitive cell (10 atoms): 26 s on 16 vCPUs (Intel Xeon)."]}